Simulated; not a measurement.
{"property": "core-level binding energies and their shifts (XPS)", "surface": "TiN(111), with a full layer of O in the places of the next N, and H on one O in three", "species": "N2H4 (hydrazine), after a reaction on the surface. It has become H5N2 (with H from the slab, with no bond to the surface). Within the slab 1 O–H bond opened.", "structure_from": "r²SCAN+rVV10 in our DFT code relaxed it, after a search with a learned potential. That search was for the whole adsorbate and met this product on the way, so other products may lie lower, and the barrier to it wasn't calculated. In that functional it lies at -0.96 eV from the clean slab and the free adsorbate.", "series": ["Core levels of the products of the adsorption of N2H4 on the metals, nitrides and oxides that meet in selective deposition, changing the surface", "Core levels of the products of the adsorption of N2H4 on TiN(111), changing how the surface is ended"], "slab": "The slab was cut from the bulk crystal, with 7 atomic layers, of which 4 are Ti. The lowest 3 are held at the bulk's places. A held layer of O covers its back. Here its cell has 48 Ti, 38 N, 24 O and 8 H in all, on 0.93 nm², which makes 1.08 of the added species per nm². The full, ordered layer is an idealised ending.", "definition": "A binding energy is the energy that takes one electron out of that atom's core shell, with the other electrons relaxed and the nuclei held, as in the main line of an X-ray photoelectron spectrum (XPS). It counts from the Fermi level. For a shift from a gas, the clean face's work function is added. A shift is this line less the other, so that a positive one is a higher binding energy. Its initial-state part is the change in the depth of the shell's Kohn–Sham level without a hole, and its final-state part is the rest, which is negative where the hole is better screened. Satellites, multiplets and vibrations are left out.", "method": "Plane-wave PAW DFT in VASP 6.6.1, in r²SCAN, RPBE and PBEsol, all on that one structure, with a cutoff of 450 eV, real-space projectors, Gaussian smearing of 0.15 eV, a shifted 3×3 mesh, and the Coulomb kernel cut off across the vacuum. The PAW files are Ti_sv, N_GW, O and H. Each energy is the difference of two self-consistent total energies, with and without the hole (ΔSCF). The hole is spherical and has no spin, and the rest of the core is frozen. The runs have no spin. The electron goes to the Fermi level. Our own classical correction, for a charge and its mirror image with the calculated dipole, takes out the repulsion of the hole's periodic images. Charges are Bader's, from critic2, and count the hole's own. They're only a rough guide to a shift, since a hole makes its atom's basin swell, and the border between two atoms of one element moves easily. So a species' gain of Bader electrons overstates what the hole draws from the slab, most of all where its atom is bonded to the surface. A bond here is a distance within about 0.4 Å of the sum of two covalent radii.", "scale": "The calculation gives only differences, so each functional is made to match one measured line of each element, which no shift depends on: N 1s at 405.52 eV in NH3 gas (as given by Jana and Herbert, 2023); O 1s at 539.9 eV in H2O gas (as given by Ozaki et al., 2016); Ti 2p3/2 at 453.8 eV from the Fermi level in titanium (as given by the X-Ray Data Booklet).", "known_errors": "Our lab check was on faces of metals, clean and with atoms or small molecules. r²SCAN missed 19 measured shifts of the substrate's own top atoms by 0.07 eV on average, or 20% of their mean size (RPBE by 0.06 eV and PBEsol by 0.06 eV), and by 0.1 at most, and had the right sign in 15 of the 15 of 0.2 eV or more. It missed 34 binding energies by 0.20 eV on average, or 0.05% (RPBE by 0.26 eV and PBEsol by 0.27 eV), and by 0.7 at most. In a change of those from one species or surface to another it missed by 0.29 eV, or 23% of the changes' mean size. That met our own marks. It had no case like this one, with such a species on this sort of substrate, so these values' errors may be larger. The scale of Ti is set in a metallic crystal, and carries over to other materials less well. On such scales r²SCAN's binding energies of gases were off from measurements by -0.1 to +0.1 eV for Sn, -1.2 to -0.3 eV for Ti, -1.1 to -0.3 eV for Cr, +0.3 to +0.4 eV for Fe and +0.2 to +0.9 eV for Co (at most 0.3%), and no other element was tested. A distance between such a line and another element's has that error too, and shifts between like compounds should be surer. On the molecules by which we chose the PAW files, r²SCAN's shifts differed on average from those of all-electron PySCF, whose whole core relaxes, by 0.04 eV for N (1%; 8 molecules; 0.02 eV in the final-state part alone), 0.03 eV for O (2%; 8 molecules; 0.05 eV in the final-state part alone) and 0.09 eV for Ti (3%; 3 molecules; 0.10 eV in the final-state part alone). In tests on Al, Cu or Ru, a line moved by 0.02 eV on average and 0.07 at most with the holes twice as far apart, at the same coverage (6 holes, in PBEsol); by 0.01 eV on average and 0.02 at most with a finer k-mesh (6 holes, in PBEsol); by 0.04 eV on average and 0.14 at most with a cutoff of 600 eV and exact projectors (6 holes, in r²SCAN). At the top of a tall species the holes' distance moved one by 0.11 eV. No thicker slab of a metal was tested. No shift of a surface species from a free molecule was checked against measurements, and such a one also has the error of the face's vacuum level. The lines are for this coverage, and include the field of the species in the other cells. In three PBEsol tests outside metals, a quarter of the coverage moved a line by 0.14 to 0.37 eV, or 14 to 27% of the species' change to the vacuum level. A line also depends on its structure: bonds 0.02 Å shorter moved one molecule's Hf 4f by 0.22 eV.", "substrate": {"about": "Its own lines are of a hole in a supercell of 128 atoms of the bulk crystal, at the slab's calculated lattice. The scales' crystals have lattices of their own, so even a pure metal's line can differ a little from the one that sets its scale.", "binding_energy_eV": {"Ti 2p3/2": {"r²SCAN": 454.73, "RPBE": 454.75, "PBEsol": 454.76}, "N 1s": {"r²SCAN": 397.22, "RPBE": 397.22, "PBEsol": 397.43}}, "clean_face's_work_function_eV": {"r²SCAN": 3.48, "RPBE": 3.35, "PBEsol": 3.56}, "work_function_with_the_species_in_r²SCAN_eV": 2.66}, "lines": [{"line": "N 1s", "atom": "N1", "which_is": "N in H5N2 (which has no bond to the surface), bonded to 3 H and N", "atoms_like_it_with_itself": 1, "bond_lengths_ang": {"H": [1.01, 1.06, 1.06], "N": [1.45]}, "hydrogen_bonds": ["donated to O, 1.61 Å from the H", "donated to O, 1.63 Å from the H"], "height_over_the_clean_face's_outermost_heavy_atom_ang": 2.0, "doubt": "The hole draws much of an electron from the slab, although its species has no bond to the surface. That state may be weak in a spectrum, whose main line would then lie higher.", "binding_energy_eV": {"r²SCAN": 403.03, "RPBE": 402.84, "PBEsol": 402.84}, "shifts": [{"from": "the substrate's own line", "eV": {"r²SCAN": 5.82, "RPBE": 5.62, "PBEsol": 5.41}, "initial-state_part_in_r²SCAN_eV": 3.49, "final-state_part_in_r²SCAN_eV": 2.33}, {"from": "free N2H4's N bonded to 2 H and N", "eV": {"r²SCAN": 0.56, "RPBE": 0.26, "PBEsol": 0.39}, "initial-state_part_in_r²SCAN_eV": 3.19, "final-state_part_in_r²SCAN_eV": -2.63}], "in_r²SCAN": {"bader_charge_without_and_with_the_hole_e": [-0.89, -1.08], "species'_gain_of_bader_electrons_with_the_hole": 0.67, "correction_for_the_hole's_images_already_included_eV": 0.0}}, {"line": "N 1s", "atom": "N2", "which_is": "N in H5N2 (which has no bond to the surface), bonded to 2 H and N", "atoms_like_it_with_itself": 1, "bond_lengths_ang": {"H": [1.02, 1.03], "N": [1.45]}, "hydrogen_bonds": ["donated to O, 1.91 Å from the H"], "height_over_the_clean_face's_outermost_heavy_atom_ang": 2.6, "doubt": "With a hole in every cell the work function is under 2 eV, so the species probably draws too many electrons. In one such test, putting the holes twice as far apart cut those by 30%, and the line by 0.11 eV. The hole draws much of an electron from the slab, although its species has no bond to the surface. That state may be weak in a spectrum, whose main line would then lie higher.", "binding_energy_eV": {"r²SCAN": 401.52, "RPBE": 401.31, "PBEsol": 401.31}, "shifts": [{"from": "the substrate's own line", "eV": {"r²SCAN": 4.3, "RPBE": 4.09, "PBEsol": 3.88}, "initial-state_part_in_r²SCAN_eV": 1.71, "final-state_part_in_r²SCAN_eV": 2.59}, {"from": "free N2H4's N bonded to 2 H and N", "eV": {"r²SCAN": -0.96, "RPBE": -1.27, "PBEsol": -1.13}, "initial-state_part_in_r²SCAN_eV": 1.42, "final-state_part_in_r²SCAN_eV": -2.38}], "in_r²SCAN": {"bader_charge_without_and_with_the_hole_e": [-0.79, -0.96], "species'_gain_of_bader_electrons_with_the_hole": 0.68, "correction_for_the_hole's_images_already_included_eV": -0.03}}, {"line": "O 1s", "atom": "O3", "which_is": "surface O bonded to 3 Ti", "atoms_like_it_with_itself": 1, "bond_lengths_ang": {"Ti": [2.0, 2.01, 2.05]}, "hydrogen_bonds": ["accepted from N, 1.61 Å from the H"], "height_over_the_clean_face's_outermost_heavy_atom_ang": -0.1, "binding_energy_eV": {"r²SCAN": 530.36, "RPBE": 530.23, "PBEsol": 530.44}, "in_r²SCAN": {"bader_charge_without_and_with_the_hole_e": [-1.27, -0.83], "correction_for_the_hole's_images_already_included_eV": -0.01}}], "agreement_of_the_functionals": {"shifts_whose_sign_they_agree_on": 4, "shifts_whose_sign_they_disagree_on": 0, "their_mean_span": "0.36 eV, or 12% of the shifts' mean size"}, "clean_face's_top_atoms'_binding_energies_in_r²SCAN_eV": ["O bonded to H and 3 Ti, 0.0 Å deep: 532.67", "N bonded to 6 Ti, 2.3 Å deep: 397.35", "O bonded to 3 Ti, 0.1 Å deep: 530.14"], "structure": {"about": "In Å, with z along the outward normal. The atoms with lines are numbered, and the rest of the species and the slab's nearest atoms follow.", "cell_ang": [[10.347, 0.0, 0.0], [-5.174, 8.961, 0.0], [0.0, 0.0, 23.0]], "atoms": ["N1 0.00 0.00 0.00", "N2 -0.61 1.22 0.50", "O3 1.22 0.74 -2.14", "H 0.79 0.21 -0.68", "H 0.27 -0.60 0.77", "H -0.70 -0.48 -0.64", "H -1.00 1.66 -0.34", "H 0.17 1.82 0.76", "O -1.36 -0.75 -2.11", "O -1.37 2.22 -2.13", "Ti 2.08 2.25 -3.12", "Ti 2.10 -0.76 -3.15", "Ti -0.52 0.76 -3.22", "N 2.93 0.75 -4.37", "N 0.36 -0.75 -4.38", "N 0.37 2.24 -4.38", "O 1.21 -2.22 -2.13", "O 3.80 -0.75 -2.15", "O 3.80 2.24 -2.15", "O 1.21 3.72 -2.14", "Ti -0.47 -2.18 -3.19", "H 6.35 0.74 -1.08", "H -1.39 -3.79 -1.09", "Ti 1.22 0.75 -5.58", "Ti -3.05 -0.82 -3.18", "Ti -0.47 3.66 -3.18", "Ti 4.59 0.75 -3.19", "O 6.39 0.74 -2.04", "Ti -3.05 2.31 -3.17"]}, "run_times": ["the ground state of a slab in VASP, in PBEsol and then RPBE and then r²SCAN (118 atoms): 2,585 s on 16 vCPUs (AMD EPYC).", "a core hole of a slab in VASP, in PBEsol and then RPBE and then r²SCAN, 3 runs (118 atoms): 2,790 to 4,365 s each on 16 vCPUs (AMD EPYC, Intel Xeon)."]}